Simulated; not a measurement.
{"formula": "TiMo", "space_group": "Cmmm", "property": "orbital make-up of the electronic states", "method": {"name": "r²SCAN, with Löwdin's projections of the states", "program": "our DFT code", "known_error": "In our tests on 61 crystals, our DFT code and VASP agreed within 0.05 eV on a centre and 1 point on a share nine times in ten, but another choice of orbitals often changes a share by 10 to 60% of itself, and typically moves a centre by 0.1 eV, or by 0.3 for an early metal's d and 0.7 for a metal's p."}, "notes": ["Our DFT code projects the states on free atoms' orbitals, made orthogonal by Löwdin's method, and our own script averages over energy, so counts and shares are approximate.", "A shell's centre is the mean energy of the middle 80% of its filled states, over all its element's atoms, and its marks are the means around their 10% and 90% points. Its count includes its share of the bonds, so a formally empty shell has one too.", "Energies are from the Fermi level, and states are counted down to −17 eV. A shell may have gaps between its marks, so its centre is a mean and needn't be a level. Weight in a distant band can pull a mark far out, and the centre too.", "Densities of states are of both spins, and are converged to about 5%, except beside narrow peaks and in dips. Those at the Fermi level are averaged over about 0.1 eV, so beside a steep edge they take in its tail.", "The rest of the states lies in shells that aren't named, such as most elements' outer s, or in no orbital, as between the atoms. Most metals' empty p shells aren't projected on, so their neighbours' counts and shares take in part of that weight.", "The remaining notes are on the crystal's structure and ground state.", "r²SCAN can give a metal moments that are too large, or that the real one lacks, and can choose the wrong order."], "caution": "The crystal's structure or ground state is in some doubt; see the notes after the results.", "structure": {"cell": {"a": 4.446, "b": 16.172, "c": 4.449}, "sites": [["Ti", "2a", 0, 0, 0], ["Ti", "4i", 0, 0.3973, 0], ["Ti", "4j", 0, 0.1029, 0.5], ["Mo", "2c", 0.5, 0, 0.5], ["Mo", "4i", 0, 0.2038, 0], ["Mo", "4j", 0, 0.2955, 0.5]], "relaxed_in": "r²SCAN", "starting_structure": "a calculated one from the Open Quantum Materials Database"}, "values": {"filled_shells": {"Ti 3d": {"electrons_per_atom": 2.9, "centre_eV": -1.37, "lower_mark_eV": -3.0, "upper_mark_eV": -0.2}, "Mo 4d": {"electrons_per_atom": 5.4, "centre_eV": -1.99, "lower_mark_eV": -3.7, "upper_mark_eV": -0.5}}, "states_at_the_fermi_level_per_eV_per_atom": 1.09, "mean_states_per_eV_per_atom_in_ranges_from_the_fermi_level": {"−1.5 to 0 eV": 1.35, "−0.3 to 0 eV": 1.27, "0 to 0.3 eV": 0.87, "0 to 1.5 eV": 0.7}, "shares_at_the_fermi_level_percent": {"Ti 3d": 52, "Mo 4d": 30, "the rest": 17}, "states_at_the_fermi_level_per_eV_per_atom_of_its_element": {"Ti 3d": 1.13, "Mo 4d": 0.66}}, "ground_state": {"method": "r²SCAN", "program": "our DFT code", "energy_above_hull_meV_per_atom": 44, "magnetic_order": "ferromagnetic", "kind_of_order_is_decided_in_this_method": false}, "notes_on_the_results": {"notes": ["Within 1.5 eV of the Fermi level the density of states, per eV and atom and averaged over about 0.1 eV, is highest (1.57) at −0.40 eV. Within 1.5 eV of the Fermi level it is lowest (0.45) at +1.10 eV.", "The remaining notes are on the crystal's structure and ground state.", "Another structure of this formula, one from Alexandria in space group Imma, lies 37 meV per atom below the crystal.", "The magnetic order is undecided, since the lowest states are too close to rank with confidence."]}, "run_times": {"this_property": ["Our DFT code, r²SCAN single point with density of states (10 atoms, 8×8×8 k-mesh, 15×15×15 k-mesh for the density of states, spin-polarised): 2.3 min on 16 vCPUs (Intel Xeon)."]}}